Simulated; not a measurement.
{"material": "amorphous Ge₂₅Sb₂₁Se₅₄", "family": "infrared chalcogenide glasses", "design": {"base": "Se", "second": "Sb", "second_percent": 21, "third": "Ge", "third_percent": 25, "fourth": null, "fourth_percent": 0}, "nominal_atomic_percent": {"Ge": 25.0, "Sb": 21.0, "Se": 54.0}, "method": "One cell of this glass, which learned potentials quenched from the melt and DFT then relaxed. One cell's values scatter about the glass's. The melts were cooled under a load, which was chosen to bring six trial glasses near their measured densities. So fast a quench leaves more disorder than a real glass has, and the composition may really crystallise or unmix. VASP then calculated the cells in r²SCAN+rVV10 at one k-point, without spin. A cell counts as relaxed if no force is over 0.15 eV/Å. A learned potential proposes how the ions follow a strain or a field, and directions in which it slides are pinned. That can leave one cell's modulus a fifth too high. The moduli are Voigt's averages, an upper bound. Neighbours are counted within 0.4 Å of the sum of their covalent radii but not across four-membered rings, and their means are over the atoms. The mean bond length averages each kind of bond's median. The formation energy is from the elements' crystals and molecules, whose runs had their own cutoff and k-meshes, with no correction. The electrons' responses are plain r²SCAN's. The spectrum is of independent electrons on a finer mesh, with the empty bands raised by HSE06's shift. Tauc's line is fitted where α is 100,000 to 400,000 per cm. The index is at 1550 nm, from that spectrum alone. The index leaves out the defects' absorption, below the Tauc gap or under 0.25 eV in r²SCAN. A nearly gapless cell's index can be a fifth from the others'.", "check_against_measurements": {"summary": "Against measurements on chalcogenide films and glasses, this method's mean error, and its root-mean-square error in a change, were: density 3% low and 4% (32 cases, and 1 with no value); Young's modulus 14% low and 20% (32 cases); index 7% high and 11% (18 cases); dielectric constant κ 4% high and 24% (8 cases, and 2 with no value); Tauc gap 22% low and 29% (27 cases). Over amorphous materials of all sorts, they were 1% high and 2% for 50 bond lengths, and 1% high and 13% for 53 coordination numbers. Between like materials the Tauc gap did no better than predicting no change. There were too few cases to judge dielectric constant κ. No formation energy or thermal conductivity was compared.", "properties": {"density": {"bar": "met", "least_change_taken_as_resolved": "10%"}, "Young's modulus": {"bar": "missed, with an error in a change of 20%, against a bar of 13% and 44% for predicting no change", "least_change_taken_as_resolved": "22%"}, "refractive index": {"bar": "missed, with an error in a change of 11%, against a bar of 3.5% and 22% for predicting no change", "least_change_taken_as_resolved": "13%"}, "mean bond length": {"bar": "missed, with an error in a change of 2.7% among films, against a bar of 2% and 22% for predicting no change", "least_change_taken_as_resolved": "4%"}, "mean coordination number": {"bar": "missed, with an error in a change of 13% (15% among films), against a bar of 10% and 69% for predicting no change", "least_change_taken_as_resolved": "17%"}}, "failed": {"Tauc gap, between like materials": "an error in a change of 29%, against a bar of 9% and 24% for predicting no change"}}, "atoms_in_the_cell": {"Ge": 24, "Sb": 20, "Se": 52}, "density_g_per_cm3": 5.066, "youngs_modulus_gpa": 27.16, "mean_coordination": 2.771, "mean_bond_length_angstrom": 2.555, "formation_energy_ev_per_atom": -0.152, "static_dielectric_constant": 26.682, "refractive_index": 3.614, "tauc_gap_ev": 0.887, "bulk_modulus_gpa": 19.562, "shear_modulus_gpa": 10.705, "electronic_dielectric_constant": 11.921, "hse06_gap_between_levels_at_gamma_ev": 0.919, "failures": [], "structure_from_the_learned_potential": {"cubic_cell_side_angstrom": 14.039, "positions_angstrom": {"Ge": [[2.98, 1.307, 13.045], [3.97, 12.232, 1.334], [9.85, 3.861, 7.485], [3.921, 4.392, 4.084], [10.974, 6.028, 1.092], [12.198, 3.826, 8.493], [2.114, 12.648, 5.536], [2.072, 8.078, 12.72], [13.336, 0.61, 6.942], [5.912, 3.978, 8.518], [10.606, 7.116, 4.095], [2.149, 1.733, 2.907], [9.876, 9.38, 0.51], [7.993, 5.451, 7.926], [9.547, 4.406, 10.755], [10.318, 2.834, 13.894], [0.587, 4.207, 5.204], [4.159, 10.212, 6.964], [11.792, 10.023, 11.332], [3.614, 8.185, 2.338], [4.267, 0.131, 2.964], [9.115, 12.585, 0.295], [8.395, 0.269, 12.718], [10.182, 12.754, 8.16]], "Sb": [[9.766, 12.872, 4.103], [11.028, 3.547, 4.0], [0.018, 11.527, 8.576], [12.229, 12.303, 6.404], [6.331, 8.424, 13.578], [11.248, 8.249, 7.933], [4.267, 5.339, 13.692], [4.661, 10.638, 10.342], [5.424, 1.021, 10.099], [1.914, 4.255, 11.609], [12.157, 10.321, 1.524], [5.191, 6.936, 5.928], [1.369, 11.552, 1.717], [7.01, 2.725, 1.62], [7.973, 10.072, 6.579], [9.989, 9.914, 4.339], [13.907, 2.169, 12.059], [7.482, 12.061, 2.396], [2.172, 3.348, 8.867], [0.95, 12.292, 12.34]], "Se": [[8.693, 4.306, 12.989], [12.751, 1.59, 9.066], [7.565, 13.52, 10.634], [2.829, 6.447, 4.535], [11.895, 4.899, 10.626], [12.618, 12.352, 10.797], [13.387, 8.987, 9.229], [4.282, 9.914, 0.35], [3.901, 3.439, 1.898], [9.488, 1.693, 1.768], [2.769, 2.743, 5.349], [9.261, 5.392, 2.641], [12.478, 7.254, 2.392], [6.138, 6.467, 1.177], [9.346, 2.451, 5.664], [0.293, 4.884, 7.728], [0.835, 1.147, 0.287], [12.185, 9.265, 5.759], [13.281, 2.093, 5.041], [10.588, 1.23, 12.219], [8.318, 12.847, 6.334], [1.657, 0.121, 7.322], [4.4, 8.603, 8.7], [3.752, 12.965, 13.084], [13.395, 9.661, 13.296], [7.969, 9.392, 2.03], [1.461, 9.328, 2.926], [3.873, 5.226, 8.222], [11.391, 12.825, 1.046], [1.673, 0.54, 10.94], [8.422, 6.407, 10.051], [12.248, 4.104, 0.403], [10.0, 7.331, 13.387], [4.53, 7.346, 11.852], [1.823, 10.409, 6.375], [5.783, 1.768, 7.618], [9.67, 10.249, 8.684], [5.235, 9.502, 4.914], [4.399, 12.913, 5.024], [9.149, 10.765, 12.764], [0.783, 6.517, 11.271], [0.725, 13.158, 3.709], [2.061, 10.524, 10.686], [8.071, 7.179, 6.288], [2.265, 6.555, 0.784], [6.398, 1.276, 13.589], [6.143, 4.785, 4.711], [5.895, 3.459, 10.856], [9.063, 2.56, 9.352], [6.477, 0.97, 3.47], [4.937, 12.137, 8.196], [11.687, 5.513, 5.608]]}}, "structure_relaxed_by_dft": {"cubic_cell_side_angstrom": 13.951, "positions_angstrom": {"Ge": [[2.95, 1.158, 13.027], [4.217, 11.957, 1.311], [9.747, 3.971, 7.382], [3.921, 4.35, 4.055], [10.996, 6.066, 1.075], [12.108, 3.816, 8.373], [2.068, 12.4, 5.477], [2.048, 7.869, 12.67], [13.298, 0.574, 6.911], [5.798, 4.12, 8.545], [10.51, 7.471, 4.169], [2.173, 1.617, 2.887], [9.848, 9.298, 0.397], [7.908, 5.591, 7.901], [9.474, 4.373, 10.688], [10.292, 2.856, 13.86], [0.556, 4.079, 5.076], [4.781, 10.502, 6.775], [11.686, 9.971, 11.175], [3.616, 7.785, 2.268], [4.299, 0.039, 2.896], [8.955, 12.457, 0.428], [8.279, 0.284, 12.798], [10.2, 12.682, 8.479]], "Sb": [[10.139, 13.324, 4.769], [10.832, 3.771, 3.862], [0.425, 11.209, 8.498], [12.135, 12.207, 6.521], [6.222, 8.201, 13.173], [11.099, 8.2, 7.823], [4.184, 5.027, 13.297], [4.705, 10.737, 10.364], [5.345, 1.038, 10.26], [1.759, 4.173, 11.464], [12.074, 10.284, 1.552], [5.177, 7.034, 5.807], [1.591, 11.264, 1.712], [6.973, 2.716, 1.819], [7.829, 10.392, 6.457], [9.596, 10.617, 4.049], [13.787, 1.985, 11.984], [7.306, 11.461, 2.367], [2.112, 3.308, 8.735], [0.766, 12.057, 12.314]], "Se": [[8.659, 4.291, 12.926], [12.665, 1.576, 9.014], [7.48, 13.418, 10.712], [2.725, 6.334, 4.495], [11.819, 4.855, 10.539], [12.535, 12.295, 10.742], [13.296, 8.858, 9.158], [4.225, 9.639, 0.242], [3.871, 3.316, 1.89], [9.479, 1.731, 1.851], [2.762, 2.666, 5.305], [9.167, 5.416, 2.464], [12.436, 7.338, 2.416], [6.103, 6.196, 0.806], [9.099, 2.68, 5.496], [0.285, 4.877, 7.581], [0.733, 0.946, 0.327], [11.913, 9.196, 5.627], [13.065, 2.01, 5.04], [10.502, 1.163, 12.248], [8.273, 13.132, 6.674], [1.672, 0.009, 7.268], [4.925, 8.81, 8.619], [3.816, 12.773, 13.019], [13.262, 9.619, 13.161], [7.817, 8.942, 1.667], [1.594, 9.095, 3.003], [3.719, 5.28, 8.137], [11.186, 12.766, 1.262], [1.682, 0.451, 10.863], [8.437, 6.455, 10.052], [12.26, 4.121, 0.406], [10.197, 7.295, 13.145], [4.31, 7.05, 11.56], [2.018, 10.218, 6.479], [5.609, 1.859, 7.776], [9.44, 10.189, 8.623], [5.312, 9.215, 4.479], [4.342, 12.836, 5.01], [9.147, 10.783, 12.636], [0.687, 6.449, 11.108], [0.63, 12.807, 3.638], [1.997, 10.314, 10.62], [8.023, 7.335, 6.28], [2.166, 6.211, 0.635], [6.333, 1.43, 13.576], [6.146, 4.881, 4.557], [5.946, 3.686, 10.856], [8.975, 2.559, 9.237], [6.523, 0.767, 3.49], [4.601, 12.647, 8.719], [11.495, 5.656, 5.581]]}}, "run_times": ["melt and quench on a learned NEP in LAMMPS, and an anneal on PET-MAD-S 1.6, 6 runs (96 to 104 atoms): 1,129 to 1,250 s each on 4 vCPUs (AMD EPYC).", "r²SCAN+rVV10 relaxation in VASP, 6 runs (96 to 104 atoms): 966 to 2,566 s each on 16 vCPUs (AMD EPYC, Intel Xeon).", "r²SCAN response to a field in VASP, 4 runs (96 to 104 atoms): 1,918 to 2,764 s each on 16 vCPUs (AMD EPYC, Intel Xeon).", "r²SCAN+rVV10 force constants in VASP, 4 runs (96 to 104 atoms): 573 to 796 s each on 16 vCPUs (AMD EPYC).", "r²SCAN+rVV10 elastic constants in VASP, 6 runs (96 to 104 atoms): 739 to 1,264 s each on 16 vCPUs (AMD EPYC, Intel Xeon).", "HSE06 levels in VASP, 4 runs (96 to 104 atoms): 164 to 186 s each on 16 vCPUs (AMD EPYC).", "r²SCAN optical spectrum in VASP, 4 runs (96 to 104 atoms): 365 to 887 s each on 16 vCPUs (AMD EPYC, Intel Xeon)."]}